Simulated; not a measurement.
{"formula": "Ca3LaZn8", "space_group": "R3m", "property": "orbital make-up of the electronic states", "method": {"name": "r²SCAN, with Löwdin's projections of the states", "program": "our DFT code", "known_error": "In our tests on 61 crystals, our DFT code and VASP agreed within 0.05 eV on a centre and 1 point on a share nine times in ten, but another choice of orbitals often changes a share by 10 to 60% of itself, and typically moves a centre by 0.1 eV, or by 0.3 for an early metal's d and 0.7 for a metal's p."}, "notes": ["Our DFT code projects the states on free atoms' orbitals, made orthogonal by Löwdin's method, and our own script averages over energy, so counts and shares are approximate.", "A shell's centre is the mean energy of the middle 80% of its filled states, over all its element's atoms, and its marks are the means around their 10% and 90% points. Its count includes its share of the bonds, so a formally empty shell has one too.", "In our tests against measurement (in arXiv:1505.05245 and arXiv:2007.11150), r²SCAN put the d states of Zn and Cd 1.6 to 3.2 eV too high.", "Energies are from the Fermi level, and states are counted down to −12 eV, or −17 for La 5d and Zn 3d. A shell may have gaps between its marks, so its centre is a mean and needn't be a level. Weight in a distant band can pull a mark far out, and the centre too.", "Densities of states are of both spins, and are converged to about 5%, except beside narrow peaks and in dips. Those at the Fermi level are averaged over about 0.1 eV, so beside a steep edge they take in its tail.", "The empty d shell of Ca is projected on for the shares, and not for the counts.", "The d shells of Ca and La are wide enough to take in part of the neighbours' states, so their weight in the filled states and at the Fermi level can be too high.", "The f shell of La is empty in the free atom, so its count is mixed in from other states, and its weight in the filled states and at the Fermi level depends much on the projection."], "caution": "Some of these results are doubtful; see the notes after them.", "values": {"filled_shells": {"La 5d": {"electrons_per_atom": 3.4, "centre_eV": -1.71, "lower_mark_eV": -5.5, "upper_mark_eV": -0.3}, "La 4f": {"electrons_per_atom": 0.2, "centre_eV": -0.97, "lower_mark_eV": -4.7, "upper_mark_eV": -0.1}, "Zn 3d": {"electrons_per_atom": 10.0, "centre_eV": -7.26, "lower_mark_eV": -7.6, "upper_mark_eV": -6.9}}, "states_at_the_fermi_level_per_eV_per_atom": 0.49, "mean_states_per_eV_per_atom_in_ranges_from_the_fermi_level": {"−1.5 to 0 eV": 0.48, "−0.3 to 0 eV": 0.6, "0 to 0.3 eV": 0.45, "0 to 1.5 eV": 0.53}, "shares_at_the_fermi_level_percent": {"Ca 3d": 32, "La 5d": 18, "La 4f": 2, "Zn 3d": 1, "the rest": 47}, "states_at_the_fermi_level_per_eV_per_atom_of_its_element": {"Ca 3d": 0.63, "La 5d": 1.04, "La 4f": 0.14, "Zn 3d": 0.009}}, "structure": {"cell": {"a": 5.53, "c": 27.198}, "sites": [["Ca", "3a", 0, 0, 0], ["Ca", "3a", 0, 0, 0.1245], ["Ca", "3a", 0, 0, 0.4976], ["La", "3a", 0, 0, 0.6223], ["Zn", "3a", 0, 0, 0.3119], ["Zn", "3a", 0, 0, 0.8099], ["Zn", "9b", 0.1661, 0.8339, 0.3953], ["Zn", "9b", 0.1679, 0.8321, 0.8935]], "relaxed_in": "r²SCAN", "starting_structure": "a calculated one from the Alexandria database"}, "ground_state": {"method": "r²SCAN", "program": "our DFT code", "energy_above_hull_meV_per_atom": 48, "magnetic_order": "none"}, "notes_on_the_results": {"notes": ["Within 1.5 eV of the Fermi level the density of states, per eV and atom and averaged over about 0.1 eV, is highest (0.76) at +1.20 eV. Within 1.5 eV of the Fermi level it is lowest (0.18) at the lower end of that range.", "The rest of the states lies in shells that aren't named, such as most elements' outer s, or in no orbital, as between the atoms. At the Fermi level it is so large that the named shells are a poor description. Most metals' empty p shells aren't projected on, so their neighbours' counts and shares take in part of that weight."]}, "run_times": {"this_property": ["Our DFT code, r²SCAN single point with density of states, 2 runs (12 atoms, 8×8×8 k-mesh, 14×14×14 k-mesh for the density of states): 2.0 to 2.6 min each on 16 vCPUs (Intel Xeon).", "Of these, the runs added for the analysis of the shells (methods run: r²SCAN) used 41 vCPU-minutes.", "Of these, the runs added for the analysis of the Fermi level (methods run: r²SCAN) used 32 vCPU-minutes.", "A calculation may also rest on runs that weren't added for it."]}}